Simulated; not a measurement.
{"formula": "NH4BAsO4F", "space_group": "Cc", "property": "Raman spectrum", "method": {"name": "harmonic modes at Γ, from force constants by displacements in r²SCAN+rVV10, and Born charges and Raman tensors by perturbation theory in r²SCAN, with Placzek's formula for a powder's areas at 532 nm and 300 K, off resonance", "program": "The DFT code, with our own scripts for the modes, their symmetries and their areas", "known_error": "In our tests on 40 insulators, half of 110 measured Raman lines were met within 1.4%, and nine in ten within 7%; the line of largest area was the one that is measured strongest in 8 of 10 crystals (whose spectra we took from memory), and no efficiency was set against a measured one."}, "notes": ["Strongest means of largest area. Widths aren't calculated, and a narrow line may stand taller.", "Only a few kinds of bond are examined in naming a mode's motion, so it may also stretch others.", "Polar modes are given at their transverse frequencies, with only the Raman area that is scattered within about 15 cm⁻¹ of those. Their longitudinal and oblique waves scatter at other frequencies, and are left out of the lines, the total and the shares.", "Stability away from Γ wasn't calculated.", "The remaining notes are on the crystal's structure and ground state.", "The gap in r²SCAN+rVV10 is typically 20 to 30% too narrow, by our tests."], "caution": "Some of these results are doubtful; see the notes after them.", "structure": {"cell": {"a": 4.404, "b": 8.079, "c": 12.468, "beta": 90.14}, "sites": [["N", "4a", 0, 0.1487, 0], ["H", "4a", 0.013, 0.2666, 0.032], ["H", "4a", 0.198, 0.0863, 0.0164], ["H", "4a", 0.3227, 0.4144, 0.5357], ["H", "4a", 0.4634, 0.3455, 0.4193], ["B", "4a", 0.3899, 0.3399, 0.8052], ["As", "4a", 0.397, 0.0174, 0.7223], ["O", "4a", 0.0164, 0.4695, 0.0975], ["O", "4a", 0.1179, 0.1286, 0.2226], ["O", "4a", 0.1658, 0.4736, 0.8169], ["O", "4a", 0.2236, 0.1896, 0.7729], ["F", "4a", 0.0249, 0.1777, 0.4064]], "relaxed_in": "r²SCAN+rVV10", "starting_structure": "a calculated one from the Materials Project"}, "values": {"lines_allowed_by_symmetry": 69, "strongest_line_cm-1": 502, "strongest_line_percent_of_area": 8, "strongest_line_efficiency_1e-9_per_cm_per_sr": 31, "total_efficiency_1e-9_per_cm_per_sr": 410, "lines": [{"frequency_cm-1": 53, "symmetry": "A″", "area_percent_of_strongest": 3, "kinetic_energy_and_motion": "As 45%, O 40%"}, {"frequency_cm-1": 53, "symmetry": "A′", "area_percent_of_strongest": 8, "kinetic_energy_and_motion": "As 47%, O 38%"}, {"frequency_cm-1": 81, "symmetry": "A″", "area_percent_of_strongest": "<1", "kinetic_energy_and_motion": "As 45%, O 36%"}, {"frequency_cm-1": 126, "symmetry": "A″", "area_percent_of_strongest": 4, "kinetic_energy_and_motion": "O 33%, N 31%, F 20%"}, {"frequency_cm-1": 128, "symmetry": "A′", "area_percent_of_strongest": 12, "kinetic_energy_and_motion": "O 57%, N 21%"}, {"frequency_cm-1": 144, "symmetry": "A″", "area_percent_of_strongest": 7, "kinetic_energy_and_motion": "O 63%, F 29%; turns BO₃F groups"}, {"frequency_cm-1": 145, "symmetry": "A′", "area_percent_of_strongest": 11, "kinetic_energy_and_motion": "N 35%, O 34%, F 19%"}, {"frequency_cm-1": 161, "symmetry": "A′", "area_percent_of_strongest": 7, "kinetic_energy_and_motion": "F 42%, N 26%, O 22%"}, {"frequency_cm-1": 169, "symmetry": "A″", "area_percent_of_strongest": 20, "kinetic_energy_and_motion": "N 62%, H 18%; shifts NH₄ groups"}, {"frequency_cm-1": 187, "symmetry": "A″", "area_percent_of_strongest": 22, "kinetic_energy_and_motion": "N 32%, F 30%, O 24%"}, {"frequency_cm-1": 190, "symmetry": "A′", "area_percent_of_strongest": 10, "kinetic_energy_and_motion": "N 45%, O 21%, H 17%; shifts NH₄ groups"}, {"frequency_cm-1": 236, "symmetry": "A′", "area_percent_of_strongest": 30, "kinetic_energy_and_motion": "N 51%, O 19%; shifts NH₄ groups"}, {"frequency_cm-1": 248, "symmetry": "A″", "area_percent_of_strongest": 15, "kinetic_energy_and_motion": "O 43%, F 31%"}, {"frequency_cm-1": 258, "symmetry": "A′", "area_percent_of_strongest": 8, "kinetic_energy_and_motion": "F 34%, O 22%, N 19%"}, {"frequency_cm-1": 259, "symmetry": "A″", "area_percent_of_strongest": 3, "kinetic_energy_and_motion": "N 43%, H 20%, O 19%"}, {"frequency_cm-1": 268, "symmetry": "A′", "area_percent_of_strongest": 30, "kinetic_energy_and_motion": "O 78%"}, {"frequency_cm-1": 273, "symmetry": "A″", "area_percent_of_strongest": 24, "kinetic_energy_and_motion": "O 54%, N 18%"}, {"frequency_cm-1": 292, "symmetry": "A′", "area_percent_of_strongest": 16, "kinetic_energy_and_motion": "O 59%"}, {"frequency_cm-1": 299, "symmetry": "A″", "area_percent_of_strongest": 17, "kinetic_energy_and_motion": "O 57%, N 21%"}, {"frequency_cm-1": 347, "symmetry": "A′", "area_percent_of_strongest": 3, "kinetic_energy_and_motion": "O 28%, H 25%, As 24%"}, {"frequency_cm-1": 356, "symmetry": "A″", "area_percent_of_strongest": 4, "kinetic_energy_and_motion": "H 35%, O 29%, As 17%"}, {"frequency_cm-1": 387, "symmetry": "A′", "area_percent_of_strongest": 17, "kinetic_energy_and_motion": "H 46%, O 41%"}, {"frequency_cm-1": 388, "symmetry": "A″", "area_percent_of_strongest": 6, "kinetic_energy_and_motion": "H 41%, O 38%, As 15%"}, {"frequency_cm-1": 400, "symmetry": "A′", "area_percent_of_strongest": 11, "kinetic_energy_and_motion": "O 56%, H 24%"}, {"frequency_cm-1": 401, "symmetry": "A″", "area_percent_of_strongest": 9, "kinetic_energy_and_motion": "O 66%, H 22%; bends BO₃F groups"}, {"frequency_cm-1": 407, "symmetry": "A″", "area_percent_of_strongest": "<1", "kinetic_energy_and_motion": "H 77%; turns NH₄ groups"}, {"frequency_cm-1": 408, "symmetry": "A′", "area_percent_of_strongest": 2, "kinetic_energy_and_motion": "H 77%, O 17%; turns NH₄ groups"}, {"frequency_cm-1": 425, "symmetry": "A″", "area_percent_of_strongest": 3, "kinetic_energy_and_motion": "O 30%, As 24%, H 20%"}, {"frequency_cm-1": 427, "symmetry": "A′", "area_percent_of_strongest": 8, "kinetic_energy_and_motion": "O 29%, As 25%, F 20%"}, {"frequency_cm-1": 453, "symmetry": "A″", "area_percent_of_strongest": 6, "kinetic_energy_and_motion": "H 81%; turns NH₄ groups"}, {"frequency_cm-1": 454, "symmetry": "A′", "area_percent_of_strongest": 8, "kinetic_energy_and_motion": "H 83%; turns NH₄ groups"}, {"frequency_cm-1": 502, "symmetry": "A′", "area_percent_of_strongest": 100, "kinetic_energy_and_motion": "O 73%, As 17%"}, {"frequency_cm-1": 506, "symmetry": "A″", "area_percent_of_strongest": 25, "kinetic_energy_and_motion": "O 72%, As 16%"}, {"frequency_cm-1": 574, "symmetry": "A′", "area_percent_of_strongest": 30, "kinetic_energy_and_motion": "O 87%; bends BO₃F groups"}, {"frequency_cm-1": 574, "symmetry": "A″", "area_percent_of_strongest": 9, "kinetic_energy_and_motion": "O 86%; bends BO₃F groups"}, {"frequency_cm-1": 589, "symmetry": "A′", "area_percent_of_strongest": 99, "kinetic_energy_and_motion": "O 55%, F 34%; bends BO₃F groups"}, {"frequency_cm-1": 590, "symmetry": "A″", "area_percent_of_strongest": 25, "kinetic_energy_and_motion": "O 56%, F 33%; bends BO₃F groups"}, {"frequency_cm-1": 806, "symmetry": "A″", "area_percent_of_strongest": 17, "kinetic_energy_and_motion": "O 70%, B 16%; bends BO₃F groups"}, {"frequency_cm-1": 806, "symmetry": "A′", "area_percent_of_strongest": 21, "kinetic_energy_and_motion": "O 70%, B 16%; bends BO₃F groups"}, {"frequency_cm-1": 829, "symmetry": "A′", "area_percent_of_strongest": 22, "kinetic_energy_and_motion": "O 72%; bends BO₃F groups"}, {"frequency_cm-1": 830, "symmetry": "A″", "area_percent_of_strongest": 26, "kinetic_energy_and_motion": "O 73%; bends BO₃F groups"}, {"frequency_cm-1": 893, "symmetry": "A′", "area_percent_of_strongest": 86, "kinetic_energy_and_motion": "O 70%, B 18%; stretches As–O"}, {"frequency_cm-1": 900, "symmetry": "A″", "area_percent_of_strongest": 12, "kinetic_energy_and_motion": "B 67%, O 32%; stretches B–O antisymmetrically"}, {"frequency_cm-1": 904, "symmetry": "A′", "area_percent_of_strongest": 27, "kinetic_energy_and_motion": "B 57%, O 39%; stretches B–O antisymmetrically"}, {"frequency_cm-1": 922, "symmetry": "A″", "area_percent_of_strongest": 6, "kinetic_energy_and_motion": "O 86%; stretches As–O"}, {"frequency_cm-1": 928, "symmetry": "A″", "area_percent_of_strongest": "<1", "kinetic_energy_and_motion": "B 57%, O 41%; stretches B–O antisymmetrically"}, {"frequency_cm-1": 928, "symmetry": "A′", "area_percent_of_strongest": 11, "kinetic_energy_and_motion": "B 57%, O 41%; stretches B–O antisymmetrically"}, {"frequency_cm-1": 953, "symmetry": "A′", "area_percent_of_strongest": 41, "kinetic_energy_and_motion": "O 76%; stretches B–O"}, {"frequency_cm-1": 962, "symmetry": "A″", "area_percent_of_strongest": 1, "kinetic_energy_and_motion": "O 64%; stretches As–O"}, {"frequency_cm-1": 1058, "symmetry": "A′", "area_percent_of_strongest": 4, "kinetic_energy_and_motion": "B 71%, O 16%; stretches B–F"}, {"frequency_cm-1": 1118, "symmetry": "A″", "area_percent_of_strongest": 3, "kinetic_energy_and_motion": "B 68%, O 18%; stretches B–F"}, {"frequency_cm-1": 1441, "symmetry": "A′", "area_percent_of_strongest": 10, "kinetic_energy_and_motion": "H 87%; bends NH₄ groups"}, {"frequency_cm-1": 1442, "symmetry": "A″", "area_percent_of_strongest": 5, "kinetic_energy_and_motion": "H 87%; bends NH₄ groups"}, {"frequency_cm-1": 1472, "symmetry": "A′", "area_percent_of_strongest": 2, "kinetic_energy_and_motion": "H 87%; bends NH₄ groups"}, {"frequency_cm-1": 1473, "symmetry": "A″", "area_percent_of_strongest": 3, "kinetic_energy_and_motion": "H 87%; bends NH₄ groups"}, {"frequency_cm-1": 1527, "symmetry": "A′", "area_percent_of_strongest": 3, "kinetic_energy_and_motion": "H 87%; bends NH₄ groups"}, {"frequency_cm-1": 1540, "symmetry": "A″", "area_percent_of_strongest": "<1", "kinetic_energy_and_motion": "H 88%; bends NH₄ groups"}, {"frequency_cm-1": 1729, "symmetry": "A″", "area_percent_of_strongest": "<1", "kinetic_energy_and_motion": "H 100%; bends NH₄ groups"}, {"frequency_cm-1": 1730, "symmetry": "A′", "area_percent_of_strongest": 5, "kinetic_energy_and_motion": "H 100%; bends NH₄ groups"}, {"frequency_cm-1": 1744, "symmetry": "A′", "area_percent_of_strongest": 2, "kinetic_energy_and_motion": "H 100%; bends NH₄ groups"}, {"frequency_cm-1": 1744, "symmetry": "A″", "area_percent_of_strongest": 4, "kinetic_energy_and_motion": "H 100%; bends NH₄ groups"}, {"frequency_cm-1": 3181, "symmetry": "A′", "area_percent_of_strongest": 70, "kinetic_energy_and_motion": "H 91%; stretches N–H antisymmetrically"}, {"frequency_cm-1": 3181, "symmetry": "A″", "area_percent_of_strongest": 75, "kinetic_energy_and_motion": "H 91%; stretches N–H antisymmetrically"}, {"frequency_cm-1": 3192, "symmetry": "A′", "area_percent_of_strongest": 90, "kinetic_energy_and_motion": "H 96%; stretches N–H"}, {"frequency_cm-1": 3208, "symmetry": "A″", "area_percent_of_strongest": 21, "kinetic_energy_and_motion": "H 96%; stretches N–H"}, {"frequency_cm-1": 3304, "symmetry": "A′", "area_percent_of_strongest": 58, "kinetic_energy_and_motion": "H 94%; stretches N–H"}, {"frequency_cm-1": 3306, "symmetry": "A″", "area_percent_of_strongest": 32, "kinetic_energy_and_motion": "H 94%; stretches N–H"}, {"frequency_cm-1": 3482, "symmetry": "A′", "area_percent_of_strongest": 56, "kinetic_energy_and_motion": "H 93%; stretches N–H antisymmetrically"}, {"frequency_cm-1": 3497, "symmetry": "A″", "area_percent_of_strongest": "<1", "kinetic_energy_and_motion": "H 92%; stretches N–H antisymmetrically"}], "optical_modes_by_where_symmetry_allows_them": {"Raman and infrared": "34A′ + 35A″"}, "mean_electronic_permittivity": 2.52}, "ground_state": {"method": "r²SCAN+rVV10", "program": "dft", "energy_above_hull_meV_per_atom": 20, "magnetic_order": "none"}, "notes_on_the_results": {"notes": ["The line at 589 cm⁻¹ is 99% as strong as the strongest, so a small error could make them change places.", "In the vibration at 502 cm⁻¹, with the largest move of an atom taken as 0.1 Å, the first-order changes of length include +0.03 to +0.04 Å for B–O (1.46 to 1.47 Å long) and 0.00 to +0.06 Å for As–O (1.65 to 1.71 Å long, and changing most at 1.71).", "For the three strongest lines, the sites with at least 15% of the kinetic energy are: O4 (34%), O3 (32%) and As (17%) in the A′ line at 502 cm⁻¹; O2 (36%), F (34%) and O4 (16%) in the A′ line at 589 cm⁻¹; H3 (52%) and H1 (42%) in the A′ line at 3192 cm⁻¹. An element's sites are numbered in the structure's order."]}, "run_times": {"this_property": ["r²SCAN+rVV10 finite-difference Γ-point phonons with their ground state (24 atoms, 50 k-points): 6.4 min on 16 vCPUs (Intel Xeon).", "r²SCAN DFPT permittivity and Born charges with their ground state (24 atoms, 50 k-points, further k-points of its own for the field's response): 19 s on 16 vCPUs (AMD EPYC).", "r²SCAN DFPT Raman tensors and χ⁽²⁾ with their ground state (24 atoms, 12 k-points, 54-point k-mesh for the density and further k-points of its own for the field's response): 65 s on 16 vCPUs (Intel Xeon).", "Together these used 2.1 vCPU-hours."]}}